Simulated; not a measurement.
{"formula": "Ce3Pb4Sn3", "space_group": "Cmmm", "property": "orbital make-up of the electronic states", "method": {"name": "r²SCAN, with Löwdin's projections of the states", "program": "our DFT code", "known_error": "In our tests on 61 crystals, our DFT code and VASP agreed within 0.05 eV on a centre and 1 point on a share nine times in ten, but another choice of orbitals often changes a share by 10 to 60% of itself, and typically moves a centre by 0.1 eV, or by 0.3 for an early metal's d and 0.7 for a metal's p."}, "notes": ["Our DFT code projects the states on free atoms' orbitals, made orthogonal by Löwdin's method, and our own script averages over energy, so counts and shares are approximate.", "A shell's centre is the mean energy of the middle 80% of its filled states, over all its element's atoms, and its marks are the means around their 10% and 90% points. Its count includes its share of the bonds, so a formally empty shell has one too.", "Energies are from the Fermi level, and states are counted down to −12 eV, or −17 for Ce 5d, Pb 6s, Pb 6p, Sn 5s and Sn 5p. A shell may have gaps between its marks, so its centre is a mean and needn't be a level. Weight in a distant band can pull a mark far out, and the centre too.", "Densities of states are of both spins, and are converged to about 5%, except beside narrow peaks and in dips. Those at the Fermi level are averaged over about 0.1 eV, so beside a steep edge they take in its tail.", "The rest of the states lies in shells that aren't named, such as most elements' outer s, or in no orbital, as between the atoms. Most metals' empty p shells aren't projected on, so their neighbours' counts and shares take in part of that weight.", "The d shell of Ce is wide enough to take in part of the neighbours' states, so its weight in the filled states and at the Fermi level can be too high.", "These states are calculated without spin–orbit coupling, which would split Ce 4f, Pb 6p and Sn 5p.", "The remaining notes are on the crystal's structure and ground state.", "r²SCAN leaves the 4f electron of trivalent Ce at the Fermi level, which can make an insulator a metal. A partly filled 4f shell has several states in r²SCAN, and a calculation can end in one that is up to 0.1 eV per atom above the lowest.", "r²SCAN can give a metal moments that are too large, or that the real one lacks, and can choose the wrong order."], "caution": "The crystal's structure or ground state is in some doubt; see the notes after the results.", "structure": {"cell": {"a": 4.614, "b": 26.297, "c": 4.778}, "sites": [["Ce", "2a", 0, 0, 0], ["Ce", "4i", 0, 0.1875, 0], ["Pb", "4i", 0, 0.4053, 0], ["Pb", "4j", 0, 0.0964, 0.5], ["Sn", "2c", 0.5, 0, 0.5], ["Sn", "4j", 0, 0.2881, 0.5]], "relaxed_in": "r²SCAN", "starting_structure": "a calculated one from the Open Quantum Materials Database"}, "values": {"filled_shells": {"Ce 5d": {"electrons_per_atom": 2.2, "centre_eV": -2.26, "lower_mark_eV": -7.5, "upper_mark_eV": -0.4}, "Ce 4f": {"electrons_per_atom": 1.2, "centre_eV": -0.4, "lower_mark_eV": -1.2, "upper_mark_eV": -0.2}, "Pb 6s": {"electrons_per_atom": 1.6, "centre_eV": -8.47, "lower_mark_eV": -10.3, "upper_mark_eV": -4.6}, "Pb 6p": {"electrons_per_atom": 2.3, "centre_eV": -2.34, "lower_mark_eV": -6.9, "upper_mark_eV": -0.5}, "Sn 5s": {"electrons_per_atom": 1.5, "centre_eV": -7.0, "lower_mark_eV": -8.8, "upper_mark_eV": -3.4}, "Sn 5p": {"electrons_per_atom": 2.5, "centre_eV": -2.16, "lower_mark_eV": -5.6, "upper_mark_eV": -0.8}}, "states_at_the_fermi_level_per_eV_per_atom": 0.61, "mean_states_per_eV_per_atom_in_ranges_from_the_fermi_level": {"−1.5 to 0 eV": 0.8, "−0.3 to 0 eV": 0.86, "0 to 0.3 eV": 0.54, "0 to 1.5 eV": 1.83}, "shares_at_the_fermi_level_percent": {"Ce 4f": 30, "Pb 6p": 28, "Ce 5d": 21, "Sn 5p": 13, "Sn 5s": 3, "Pb 6s": 2, "the rest": 3}, "states_at_the_fermi_level_per_eV_per_atom_of_its_element": {"Ce 5d": 0.42, "Ce 4f": 0.61, "Pb 6s": 0.037, "Pb 6p": 0.43, "Sn 5s": 0.056, "Sn 5p": 0.26}}, "ground_state": {"method": "r²SCAN", "program": "our DFT code", "energy_above_hull_meV_per_atom": 5, "magnetic_order": "ferrimagnetic", "kind_of_order_is_decided_in_this_method": false}, "notes_on_the_results": {"notes": ["Within 1.5 eV of the Fermi level the density of states, per eV and atom and averaged over about 0.1 eV, is highest (6.18) at the upper end of that range. Within 1.5 eV of the Fermi level it is lowest (0.52) at +0.15 eV.", "The remaining notes are on the crystal's structure and ground state.", "The magnetic order is undecided, since the lowest states are too close to rank with confidence."]}, "run_times": {"this_property": ["Our DFT code, r²SCAN single point with density of states (10 atoms, 8×8×8 k-mesh, 3,150-point k-mesh for the density of states, spin-polarised): 6.2 min on 16 vCPUs (Intel Xeon)."]}}